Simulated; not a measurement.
{"formula": "Bi6ZnO4(AsO4)4", "space_group": "P1", "property": "band gap under pressure", "method": {"name": "r²SCAN, from cells of slightly less and more volume with the shape and atoms relaxed, at 0 K", "program": "dft", "known_error": "In our tests of r²SCAN on nine mostly stiff crystals without moments, the gap's dE/d ln V was on average 1.0 eV from the measured one and its dE/dP 7 meV per GPa, though a soft crystal's error per GPa can be many times that."}, "notes": ["The slopes leave out spin–orbit coupling, which can change them.", "The remaining notes are on the crystal's structure and ground state.", "With spin–orbit coupling a gap in r²SCAN is usually too narrow, so it needn't be nearer the real one than the gap without."], "caution": "The crystal's structure or ground state is in some doubt; see the notes after the results.", "structure": {"cell": {"a": 7.033, "b": 7.654, "c": 9.458, "alpha": 105.22, "beta": 95.47, "gamma": 112.55}, "sites": [["Bi", "1a", 0, 0, 0], ["Bi", "1a", 0.0526, 0.6395, 0.5483], ["Bi", "1a", 0.2096, 0.0744, 0.398], ["Bi", "1a", 0.6036, 0.4841, 0.7426], ["Bi", "1a", 0.7486, 0.9145, 0.5849], ["Bi", "1a", 0.8397, 0.5704, 0.1494], ["Zn", "1a", 0.4851, 0.773, 0.0287], ["As", "1a", 0.0661, 0.388, 0.8334], ["As", "1a", 0.3436, 0.5266, 0.2883], ["As", "1a", 0.4529, 0.0377, 0.8358], ["As", "1a", 0.7295, 0.1553, 0.3218], ["O", "1a", 0.0303, 0.4311, 0.0099], ["O", "1a", 0.0645, 0.1613, 0.7637], ["O", "1a", 0.0643, 0.8802, 0.178], ["O", "1a", 0.1521, 0.6085, 0.3086], ["O", "1a", 0.2429, 0.2725, 0.2249], ["O", "1a", 0.2991, 0.9369, 0.9483], ["O", "1a", 0.307, 0.5623, 0.8344], ["O", "1a", 0.3254, 0.9602, 0.6536], ["O", "1a", 0.4754, 0.5977, 0.4685], ["O", "1a", 0.5006, 0.6262, 0.1783], ["O", "1a", 0.5146, 0.0113, 0.3692], ["O", "1a", 0.5555, 0.2901, 0.9034], ["O", "1a", 0.6402, 0.9492, 0.828], ["O", "1a", 0.7209, 0.0442, 0.1381], ["O", "1a", 0.7404, 0.6885, 0.9597], ["O", "1a", 0.7473, 0.3899, 0.3567], ["O", "1a", 0.8511, 0.7379, 0.6917], ["O", "1a", 0.874, 0.3988, 0.7169], ["O", "1a", 0.947, 0.1773, 0.4329], ["O", "1a", 0.9511, 0.8129, 0.4363]], "relaxed_in": "r²SCAN", "starting_structure": "a guess, made by putting other elements into another crystal's structure, and relaxing or resizing it with learned potentials"}, "values": {"gap_slope_with_pressure_meV_per_GPa": 21.9, "gap_slope_with_log_volume_eV": -1.21, "least_direct_gap_slope_with_log_volume_eV": -1.08, "hydrostatic_bulk_modulus_GPa": 55.2}, "ground_state": {"method": "r²SCAN", "program": "dft", "energy_above_hull_meV_per_atom": 0, "band_gap_eV": 3.85, "band_gap_with_spin_orbit_eV": 3.38, "magnetic_order": "none"}, "notes_on_the_results": {"notes": ["With 2% less and more volume (steps of 0.02 in ln V), and the shape and atoms relaxed, the pressure changes by +1.27 and −0.94 GPa, which is a bulk modulus of 55.2 GPa. Each 1% of volume changes a by 0.35%, b by 0.34% and c by 0.42%, and the angles too.", "The r²SCAN gap changes by +26 meV when squeezed and by −22 meV when stretched, so dE/d ln V is −1.21 eV and dE/dP is 21.9 meV per GPa.", "The least direct gap changes by +20 meV when squeezed and by −23 meV when stretched, so its dE/d ln V is −1.08 eV and its dE/dP is 19.5 meV per GPa.", "The remaining notes are on the crystal's structure and ground state.", "The ground state's band edges weren't searched for again with spin–orbit coupling, so its gap with that may be too wide.", "Without spin–orbit coupling, a wide gap in r²SCAN of an oxide of Bi is typically within about 10% of the measured edge of absorption."]}, "run_times": {"this_property": ["r²SCAN relaxation in a fixed cell, 11 runs (31 atoms, 100 k-points): from 92 s (3 steps) to 6.6 min (8 steps) on 16 vCPUs, summing to 39 min.", "r²SCAN single point with band energies, 3 runs (31 atoms, 24 k-points): from 32 s to 70 s (both of those: bands at 55 k-points) on 16 vCPUs (Intel Xeon), summing to 2.3 min.", "Together these used 11 vCPU-hours."]}}